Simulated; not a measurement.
{"material": "amorphous Hf₈₀Al₂₀ oxide", "nominal_atomic_percent": {"Al": 6.9, "Hf": 27.59, "O": 65.52}, "how_its_cells_were_made": "The learned potential PET-MAD-S 1.6 cooled 6 melts of about 100 atoms (starting temperature 4100 to 4400 K) at 90 to 98 K/ps, with its pressure corrected to DFT's, to 45% of their starting temperature, and then to 300 K in a few ps. VASP, in r²SCAN+rVV10 without spin, then relaxed each glass's atoms and volume at 0 K. Springs kept the hot anions from pairing. So fast a quench leaves more disorder than a real glass has, and the composition may really crystallise or unmix.", "cell": "Number 4 of 6. One cell's values scatter about the glass's.", "atoms_in_the_cell": {"Al": 8, "Hf": 28, "O": 68}, "structure": {"method": "A learned potential's quench, last relaxed in r²SCAN+rVV10 by our DFT code.", "cubic_cell_side_angstrom": 10.708, "positions_angstrom": {"Al": [[7.17, 10.58, 5.52], [8.73, 6.8, 1.07], [8.77, 8.48, 5.04], [6.28, 7.63, 6.34], [5.93, 2.63, 6.83], [7.96, 3.52, 1.7], [6.14, 8.48, 2.15], [8.3, 3.13, 4.77]], "Hf": [[4.45, 5.03, 7.78], [3.24, 2.98, 4.73], [2.11, 2.1, 7.68], [3.98, 7.04, 10.38], [0.54, 0.85, 5.07], [0.94, 8.16, 5.35], [8.12, 0.56, 2.84], [3.83, 6.68, 4.42], [6.81, 8.16, 9.44], [9.55, 3.0, 7.52], [7.65, 5.82, 3.6], [5.07, 4.26, 2.35], [1.98, 5.63, 2.02], [0.6, 7.95, 9.81], [2.05, 10.55, 10.63], [9.32, 6.42, 7.75], [0.39, 4.71, 5.14], [3.2, 8.22, 7.59], [9.72, 10.21, 7.96], [7.14, 4.65, 9.82], [1.51, 4.77, 9.56], [10.57, 9.55, 2.21], [4.23, 10.69, 6.01], [3.07, 9.36, 2.89], [7.86, 0.93, 10.42], [0.51, 2.67, 2.05], [5.04, 1.06, 2.06], [4.52, 2.2, 9.63]], "O": [[0.91, 0.91, 1.19], [4.39, 2.72, 0.9], [7.17, 3.81, 3.41], [9.84, 7.31, 5.99], [2.54, 1.23, 5.72], [5.96, 1.02, 6.11], [10.07, 2.69, 5.39], [6.53, 4.56, 1.05], [1.44, 9.86, 3.92], [10.07, 0.38, 3.5], [9.03, 4.87, 4.69], [3.67, 10.52, 1.26], [5.59, 8.02, 0.49], [5.56, 5.77, 3.69], [0.6, 4.63, 3.06], [1.61, 2.25, 3.66], [2.68, 1.38, 9.57], [5.74, 9.27, 6.05], [4.97, 8.17, 8.71], [8.82, 5.25, 1.86], [4.76, 2.56, 3.46], [3.13, 10.16, 7.56], [5.87, 3.47, 8.53], [2.99, 6.2, 8.6], [2.67, 8.62, 9.76], [7.41, 7.24, 5.06], [7.59, 7.47, 2.25], [1.76, 6.22, 5.26], [6.37, 10.21, 2.05], [4.73, 8.16, 3.2], [7.78, 9.85, 9.4], [5.38, 5.74, 9.45], [5.88, 0.92, 10.16], [0.59, 3.21, 8.74], [4.18, 0.09, 3.85], [8.19, 3.04, 10.6], [4.72, 6.64, 6.4], [10.7, 6.05, 9.27], [7.84, 1.4, 4.61], [3.94, 5.62, 1.23], [10.07, 7.91, 0.83], [1.95, 3.64, 6.17], [0.08, 9.86, 6.1], [9.02, 10.58, 1.12], [10.1, 8.28, 3.76], [7.91, 6.58, 10.23], [1.59, 9.08, 1.35], [8.34, 9.69, 6.51], [1.86, 6.52, 0.19], [7.75, 9.65, 4.08], [7.27, 7.12, 7.71], [7.64, 3.13, 6.47], [0.42, 10.04, 9.53], [3.12, 8.51, 5.44], [1.42, 3.96, 0.71], [2.36, 7.32, 3.06], [4.25, 1.75, 7.56], [1.27, 7.92, 7.5], [3.24, 4.73, 3.57], [9.3, 2.56, 2.41], [8.84, 1.32, 8.61], [10.4, 4.86, 6.97], [9.61, 8.24, 8.62], [4.75, 3.81, 6.08], [3.17, 3.75, 8.75], [0.29, 1.26, 7.2], [8.52, 4.59, 8.43], [6.97, 1.85, 1.71]]}}, "density": {"method": "The volume that VASP's r²SCAN+rVV10 gave after the learned potential's quench.", "known_error": "It was 4% from the measured density (root mean square) in 45 oxide glasses and dense films.", "g_per_cm3": 8.52}, "thermal_conductivity": {"method": "Calculated by the harmonic theory of Allen and Feldman, in r²SCAN+rVV10 without spin, by our plane-wave PAW DFT code. That relaxed the cell's atoms again at its volume, to 0.003 eV/Å, and found its force constants by perturbation theory, at 500 eV and Γ. They were interpolated to 4×4×4 wavevectors, with the long-ranged forces of the Born charges. A mode's diffusivity sums its couplings to the others by the heat flux, and we gave that sum's delta function a Gaussian's standard deviation of 1.2 meV, which is four spacings of the lower half of the modes. The modes have Bose–Einstein statistics, and the structure is frozen at every temperature. Anharmonicity, the long free paths of sound waves, any electrons' heat and a film's interfaces are left out.", "known_error": "It usually reads low, and it failed its check on films. For about 55 bulk oxide glasses at room temperature, it gave a median 0.8 of the measured value, and 0.65 to 1.1 for eight in ten. About a quarter of those were measured as diffusivities, which we multiplied by our own heat capacities. For 19 oxide and nitride films the median was 0.8 too, but that range was 0.5 to 1.6, and it predicted the changes between one laboratory's films no better than assuming none. In–Zn and In–Ga–Zn oxides read 0.45 to 0.75, and no oxide of Hf or Zr could be checked. Other temperatures are nearly unchecked, and the cold values can be much lower still, as Si₃N₄'s was at 100 K.", "at_300_k_w_per_m_k": 0.89, "along_x_y_and_z_at_300_k_w_per_m_k": [0.873, 0.912, 0.886], "by_temperature_w_per_m_k": {"100 K": 0.405, "150 K": 0.579, "200 K": 0.715, "250 K": 0.817, "300 K": 0.89, "400 K": 0.984, "500 K": 1.04, "600 K": 1.07}}, "dielectric_response": {"method": "Perturbation theory in r²SCAN+rVV10 by our DFT code, on a shifted 2×2×2 mesh, with the ions' part from the harmonic modes at Γ. One soft mode can dominate that part in a cell.", "known_error": "These weren't themselves checked against measurements. In 356 oxide cells both constants were a median 2% above those of a method in VASP, whose static constant erred by about 25% against measured oxides. That one was 1.6 to 1.8 times too high for five of nine films with much La or Zr, and only 0.4 to 0.6 of the four highest measured constants, those of Nb₂O₅, SrTa₂O₆, LaLuO₃ and a bismuth borate.", "electronic_dielectric_constant": 4.15, "static_dielectric_constant": 18.4, "mean_born_charges_e": {"Al": 3.03, "Hf": 4.95, "O": -2.4}}, "run_times": ["r²SCAN+rVV10 relaxation, perturbation theory with a field and Allen–Feldman sums in our DFT code (104 atoms): 807 s on 16 vCPUs (AMD EPYC)."]}